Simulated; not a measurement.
{"formula": "RaBeSiO4", "space_group": "Cm", "property": "spin–orbit splittings at the band edges", "method": {"name": "r²SCAN with spin–orbit coupling", "program": "dft", "known_error": "In our tests on 11 semiconductors with no atom heavier than tellurium, r²SCAN's split-off energies were typically 5% under the measured ones (in Carrier and Wei, arXiv:cond-mat/0403409), while its gaps are usually too narrow, and its spin splittings have had only one test against measurement (Sakano et al., arXiv:1205.3005)."}, "notes": ["The bands, and so the gap, were made self-consistent with spin–orbit coupling, with no atom moved.", "Coordinates of k are in the reciprocal axes of the conventional cell.", "The remaining notes are on the crystal's structure and ground state.", "Nearly all the compounds of Ra from which the hull is built are copies of like elements' compounds, so a missing competing phase is likelier than usual.", "The gap in r²SCAN is typically 20 to 30% too narrow, by our tests."], "structure": {"cell": {"a": 8.992, "b": 5.27, "c": 5.156, "beta": 124.77}, "sites": [["Ra", "2a", 0, 0, 0], ["Be", "2a", 0.2619, 0, 0.7616], ["Si", "2a", 0.5114, 0, 0.5111], ["O", "2a", 0.3502, 0, 0.1369], ["O", "2a", 0.4259, 0, 0.7161], ["O", "4b", 0.1368, 0.2494, 0.5981]], "relaxed_in": "r²SCAN", "starting_structure": "a guess, made by putting other elements into another crystal's structure, with its cell estimated from like compounds, by learned potentials and a fit to DFT's volumes"}, "values": {"r²SCAN_gap_without_the_coupling_eV": 4.7, "r²SCAN_gap_with_the_coupling_eV": 4.7, "valence_top_at": "near k = (0.09, 0, 0)", "conduction_bottom_at": "Γ", "valence_spin_splitting_meV": 10, "conduction_spin_splitting_meV": 0, "conduction_spin_splitting_coefficient_α_eV_Å": 0.06}, "ground_state": {"method": "r²SCAN", "program": "dft", "energy_above_hull_meV_per_atom": 0, "magnetic_order": "none"}, "notes_on_the_results": {"notes": ["Without the coupling, neither edge is a threefold level that lies clear of the other bands, so no split-off energy is given.", "Spins at the valence edge: the band's two branches lie 10 meV apart. The edge lies 0.080 Å⁻¹ from Γ, where time reversal makes them meet, and 7.6 meV higher than the band there. The mean of the two branches is higher at the edge too, and without the coupling the edge already lies 0.07 Å⁻¹ from Γ. So it has been moved by something besides the splitting, and no linear coefficient describes it. Close to Γ the band's branches part by 2αk, with α of 0.11 eV Å along [2 0 3] and next to nothing across it, which doesn't count as the edge's.", "Spins at the conduction edge: the band's two branches lie within 1 meV of each other. Near Γ they part by 2αk, with a linear coefficient α of 0.06 eV Å roughly across [1 0 1] and next to nothing along it. The spins circle round the point at right angles to k, in Rashba's pattern. Their component along any one axis makes up at most 50% of their squared length, with each direction of k weighted by its splitting squared. Rashba's pattern makes up 100% of the spins' squared length, with the same weights."]}, "run_times": {"this_property": ["r²SCAN+SOC single point with band energies (7 atoms, 105 k-points, with a search for the band edges over many further k-points): 22 s on 16 vCPUs (AMD EPYC)."]}}